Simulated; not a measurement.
{"material": "amorphous Si₂₆Ge₂₄Te₂₆Se₂₄", "nominal_atomic_percent": {"Ge": 24.0, "Se": 24.0, "Si": 26.0, "Te": 26.0}, "how_its_cells_were_made": "A learned potential (a NEP) cooled 6 melts of about 100 atoms (starting temperature 1200 K) at 0.7 K/ps, under 0.3 GPa, and another, PET-MAD, annealed them. VASP, in r²SCAN+rVV10 without spin, then relaxed each glass's atoms and volume at 0 K. The melts were cooled under a load, which was chosen to bring six trial glasses near their measured densities. So fast a quench leaves more disorder than a real glass has, and the composition may really crystallise or unmix.", "cell": "Number 3 of 6. One cell's values scatter about the glass's.", "atoms_in_the_cell": {"Ge": 24, "Se": 24, "Si": 26, "Te": 26}, "structure": {"method": "A learned potential's quench, last relaxed in r²SCAN+rVV10 by our DFT code.", "cubic_cell_side_angstrom": 14.485, "positions_angstrom": {"Ge": [[4.0, 12.37, 8.66], [7.3, 8.58, 2.29], [8.74, 13.53, 14.48], [5.44, 3.91, 12.65], [7.23, 2.45, 1.35], [6.52, 12.95, 3.32], [4.86, 3.04, 1.73], [8.6, 2.79, 5.42], [11.48, 6.68, 12.91], [1.77, 5.5, 1.31], [6.62, 14.41, 10.51], [7.88, 0.15, 2.08], [2.21, 4.77, 4.95], [1.62, 10.64, 12.5], [6.54, 13.97, 5.65], [4.25, 11.85, 12.18], [11.94, 12.0, 11.99], [5.71, 7.08, 0.88], [10.75, 11.3, 1.93], [1.09, 7.33, 14.27], [8.55, 0.61, 6.84], [4.25, 5.41, 1.92], [3.43, 0.43, 13.01], [10.66, 4.78, 0.76]], "Se": [[7.55, 4.46, 7.18], [10.94, 7.16, 0.72], [12.85, 2.53, 5.43], [7.32, 8.49, 9.01], [11.27, 4.36, 8.13], [14.21, 5.42, 11.07], [8.36, 4.7, 10.53], [11.33, 5.54, 4.51], [8.62, 11.2, 6.63], [1.5, 10.6, 2.12], [9.8, 12.05, 10.58], [14.11, 6.36, 7.07], [14.04, 10.06, 6.3], [10.86, 4.36, 12.91], [5.37, 13.6, 13.91], [2.52, 8.35, 5.67], [1.43, 3.32, 8.43], [12.54, 10.33, 0.66], [8.13, 7.87, 5.44], [10.07, 1.35, 10.34], [14.2, 7.59, 3.4], [12.99, 13.61, 10.4], [5.18, 9.98, 6.29], [11.09, 8.65, 7.64]], "Si": [[14.28, 11.75, 1.15], [4.0, 2.54, 14.04], [13.83, 7.19, 12.53], [4.11, 1.71, 3.6], [4.87, 12.3, 6.46], [11.47, 13.62, 1.99], [0.51, 5.43, 3.41], [7.09, 3.3, 9.23], [7.25, 9.42, 6.92], [4.99, 3.17, 10.35], [0.28, 8.01, 5.59], [9.82, 9.41, 5.87], [10.9, 3.7, 5.93], [2.01, 9.51, 0.17], [8.12, 1.17, 9.15], [1.64, 5.27, 7.22], [9.48, 7.66, 8.96], [3.02, 4.31, 9.8], [4.32, 9.0, 0.46], [9.29, 5.34, 8.56], [13.02, 4.17, 3.8], [10.88, 13.78, 9.61], [7.23, 14.37, 12.82], [1.8, 10.3, 6.7], [4.46, 0.94, 10.85], [1.85, 5.0, 11.75]], "Te": [[4.61, 5.58, 4.5], [7.68, 2.41, 13.19], [9.83, 8.17, 11.44], [11.21, 14.28, 14.02], [5.16, 1.73, 5.9], [10.07, 0.59, 3.44], [10.88, 13.93, 7.08], [13.78, 13.54, 2.88], [3.51, 6.4, 8.47], [0.51, 12.84, 13.51], [6.78, 6.06, 13.21], [4.08, 13.89, 2.67], [1.6, 3.48, 13.94], [6.17, 11.91, 10.09], [3.02, 7.05, 12.48], [8.54, 4.49, 2.26], [13.96, 9.37, 11.35], [2.36, 10.42, 9.16], [5.02, 9.83, 2.75], [2.85, 0.15, 9.08], [11.33, 9.66, 3.9], [12.66, 3.31, 1.46], [1.72, 2.31, 4.14], [2.58, 12.32, 5.36], [5.67, 9.78, 12.97], [8.65, 10.9, 0.41]]}}, "density": {"method": "The volume that VASP's r²SCAN+rVV10 gave after the learned potential's quench.", "known_error": "It was about 4% under the measured density in 32 chalcogenide glasses and films.", "g_per_cm3": 4.2}, "thermal_conductivity": {"method": "Calculated by the harmonic theory of Allen and Feldman, in r²SCAN+rVV10 without spin, by our plane-wave PAW DFT code. That relaxed the cell's atoms again at its volume, to 0.003 eV/Å, and found its force constants by perturbation theory, at 300 eV and Γ. They were interpolated to 4×4×4 wavevectors, with the long-ranged forces of the Born charges. A mode's diffusivity sums its couplings to the others by the heat flux, and we gave that sum's delta function a Gaussian's standard deviation of 0.46 meV, which is four spacings of the lower half of the modes. The modes have Bose–Einstein statistics, and the structure is frozen at every temperature. Anharmonicity, the long free paths of sound waves, any electrons' heat and a film's interfaces are left out.", "known_error": "It usually reads low, and it failed its check on changes. For about 35 chalcogenide glasses and films at room temperature, it gave a median of about 0.75 of the measured value, and 0.6 to 1.15 for eight in ten. Most bulk selenides read about 0.7, as did Ge₂Sb₂Te₅, the best-measured film, while one laboratory's films and two Te-rich glasses mostly read high. It followed the changes among bulk Ge–Ga–Se glasses, but among like tellurides it did worse than assuming none. Other temperatures are unchecked, and many such glasses soften or crystallise below 600 K.", "at_300_k_w_per_m_k": 0.142, "along_x_y_and_z_at_300_k_w_per_m_k": [0.137, 0.134, 0.155], "by_temperature_w_per_m_k": {"100 K": 0.126, "150 K": 0.135, "200 K": 0.139, "250 K": 0.141, "300 K": 0.142, "400 K": 0.143, "500 K": 0.144, "600 K": 0.144}}, "dielectric_response": {"method": "Perturbation theory in r²SCAN+rVV10 by our DFT code, on one shifted k-point, with the ions' part from the harmonic modes at Γ. One soft mode can dominate that part in a cell.", "known_error": "These weren't checked against measurements, and defect levels in a quenched cell's gap can inflate them. In 99 chalcogenide cells the electronic constant was a median 6% above that of a method in VASP, and the static one 9%. In this cell, the program warned that the k-points may be too few for this response.", "electronic_dielectric_constant": 8.99, "static_dielectric_constant": 11.9, "mean_born_charges_e": {"Ge": 1.16, "Se": -1.55, "Si": 1.54, "Te": -1.18}}, "run_times": ["r²SCAN+rVV10 relaxation, perturbation theory with a field and Allen–Feldman sums in our DFT code (100 atoms): 851 s on 16 vCPUs (AMD EPYC)."]}